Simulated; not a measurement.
{"formula": "TiAu2", "space_group": "I4/mmm", "property": "relaxed structure and ground state", "method": {"name": "vdW-DF-cx", "program": "VASP 6.6.1", "in_general": "The crystal is relaxed with density functional theory in VASP, a plane-wave PAW code, using vdW-DF-cx, a nonlocal van der Waals functional, with spin. DFT starts from a learned potential's guess (PET-MAD or PET-OMat) where that lies near the starting structure, and from the starting structure too where the guess goes far. A few collinear magnetic orders are tried wherever a moment survives, and the relaxation keeps the starting symmetry unless such an order lowers it. All this is at 0 K, for perfectly ordered crystals, without zero-point energy, spin–orbit coupling or a Hubbard U. VASP gives the energies, forces and stresses, and our own optimiser moves the atoms and the cell, with the stress corrected for the finite cutoff."}, "values": {"volume_Å3_per_atom": 16.52, "density_g_per_cm3": 14.8, "formation_energy_eV_per_atom": -0.481, "band_gap_eV": 0.0, "magnetic_order": "antiferromagnetic", "net_spin_moment_μB_per_formula_unit": 0.0, "largest_atomic_spin_moment_μB": 0.39}, "structure": {"cell": {"a": 3.417, "c": 8.491}, "sites": [["Ti", "2a", 0, 0, 0], ["Au", "4e", 0, 0, 0.3354]], "relaxed_in": "vdW-DF-cx", "starting_structure": "a calculated one from the Materials Project", "before_relaxation": {"space_group": "I4/mmm", "cell": {"a": 3.437, "c": 8.579}, "sites": [["Ti", "2a", 0, 0, 0], ["Au", "4e", 0, 0, 0.3356]]}}, "notes_on_the_results": {"notes": ["Relaxed TiAu₂: space group I4/mmm, 3 atoms in the primitive cell, 16.52 Å³ per atom, 14.80 g/cm³", "Neighbours: Ti has 10 Au (8 at 2.79 and 2 at 2.85 Å) and 4 Ti at 3.42 Å. Au has 5 Ti (4 at 2.79 and 1 at 2.85 Å) and 5 Au (1 at 2.80 and 4 at 2.82 Å).", "Formation energy: −0.481 eV per atom, from ω-Ti (space group P6/mmm; vdW-DF-cx puts this form 14 meV per atom lower than hcp Ti) and fcc Au (space group Fm-3m).", "Magnetism: antiferromagnetic, with no net moment. Spins are parallel out to 4.83 Å, and opposed in all of the Ti–Ti pairs at 4.88 Å and in none at 6.83 Å. The spins form alternating (001) layers, 4.2 Å apart. The moments within atomic spheres, whose radii are about 0.4 of each atom's shortest bond and so grow with it, are Ti ±0.39 μB. DFT often gives a metal weak moments that the real one lacks, so these may not be real.", "This is the lowest state found from five collinear starts. On the structure relaxed from parallel spins, rougher runs with fewer k-points give the states these energies in meV per Ti, by the share of Ti–Ti pairs that are opposed: this order (all at 4.88 Å), −7.7; parallel (0.3 μB on Ti), 0; no moments, +5.8. With the full k-points, and relaxed only where that promised a gain, this state lies 8.0 meV per Ti below parallel spins. This order promised next to none, so its structure is the one to which the parallel start relaxed.", "Band gap (vdW-DF-cx): none, so it is a metal. The density of states at the Fermi level, averaged over about 0.1 eV, is 0.48 per eV per atom."]}, "run_times": {"this_calculation": ["VASP, vdW-DF-cx single point, 8 runs: from 23 s (3 atoms, 512 k-points, light settings) to 4.4 min (6 atoms, 288 k-points, spin-polarised, light settings) on 16 vCPUs (AMD EPYC), summing to 12 min.", "The learned potential PET-OMat, finite-difference Hessian to precondition DFT's relaxation, 2 runs (3 atoms): 10 to 11 s each on 4 vCPUs (AMD EPYC).", "VASP, vdW-DF-cx relaxation, 2 runs (3 atoms, spin-polarised, 3 steps): 88 s (400 k-points) and 4.0 min (2,304 k-points) on 16 vCPUs.", "VASP, vdW-DF-cx single point with band energies (6 atoms, 1,152 k-points, bands at 115 k-points, spin-polarised): 3.8 min on 16 vCPUs (Intel Xeon).", "Together these used 5.8 vCPU-hours."]}}